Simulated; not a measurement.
{"formula": "Ca2YNbO6", "space_group": "C2/m", "property": "effective masses", "method": {"name": "r²SCAN without spin–orbit coupling or phonons, as the bare bands' conductivity masses, averaged over each edge's carriers at 300 K", "program": "The DFT code and BoltzTraP2 26.3.1", "known_error": "We have no test on bands as narrow as its holes', whose masses depend strongly on the functional, and whose real carriers often hop as small polarons, while in our tests the electrons' masses of 12 semiconductors were 8% off HSE06's."}, "notes": ["A carrier's mass is the harmonic mean over directions.", "The distance to the next band is the least at one k-point, among the states within 0.1 eV of the edge.", "The remaining notes are on the crystal's structure and ground state.", "In a wide-gap oxide of Ti, V, Nb, Ta, Mo or W, the gap in r²SCAN is typically 0 to 15% below the measured edge of absorption, by our tests."], "caution": "The crystal's structure or ground state is in some doubt; see the notes after the results.", "structure": {"cell": {"a": 9.787, "b": 5.775, "c": 5.695, "beta": 124.26}, "sites": [["Ca", "4i", 0.2479, 0, 0.7188], ["Y", "2a", 0, 0, 0], ["Nb", "2d", 0, 0.5, 0.5], ["O", "4i", 0.2697, 0, 0.1468], ["O", "8j", 0.0693, 0.2605, 0.336]], "relaxed_in": "r²SCAN", "starting_structure": "a calculated one from the Alexandria database"}, "values": {"electron_mass_mₑ": 0.99, "electron_masses_by_direction_mₑ": {"along b": 0.59, "along c": 0.91, "normal to the bc plane": 4.4}, "electron_density_of_states_mass_mₑ": 1.2, "effective_density_of_conduction_states_at_300_K_per_cm3": 3.3e+19, "conduction_bottom_at": "Γ", "distance_to_the_next_conduction_band_eV": 0.3, "hole_mass_mₑ": 4.1, "hole_masses_by_direction_mₑ": {"at 8° from the normal to the ab plane": 3.4, "along b": 3.9, "at 8° from a": 5.5}, "hole_density_of_states_mass_mₑ": 5.2, "effective_density_of_valence_states_at_300_K_per_cm3": 3e+20, "valence_top_at": "Γ", "distance_to_the_next_valence_band_eV": 0.01}, "ground_state": {"method": "r²SCAN", "program": "dft", "energy_above_hull_meV_per_atom": 41, "magnetic_order": "none"}, "notes_on_the_results": {"notes": ["The remaining notes are on the crystal's structure and ground state.", "Another structure of this formula, one from the Materials Project in space group P2_1/c, lies 31 meV per atom below the crystal."]}, "run_times": {"this_property": ["r²SCAN single point with band energies (10 atoms, 4×4×4 k-mesh, bands at 116 k-points): 12 s on 4 vCPUs (AMD EPYC).", "r²SCAN single point with band energies, 4 runs (10 atoms, 4×4×4 k-mesh): from 5 s (bands at 256 k-points) to 8 s (bands at 320 k-points) on 16 vCPUs (AMD EPYC), summing to 27 s.", "BoltzTraP2, band interpolation and Boltzmann transport (10 atoms, 8 bands, 629 irreducible k-points): 12 s on 4 vCPUs (AMD EPYC).", "Together these used 8.8 vCPU-minutes."]}}